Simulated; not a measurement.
{"formula": "K2MnV4O12", "space_group": "P2_1/c", "property": "band gap and magnetic moments under pressure", "method": {"name": "r²SCAN+U (U = 1.7 eV on Mn and 1 eV on V), from cells of slightly less and more volume with the shape and atoms relaxed, at 0 K", "program": "dft", "known_error": "In our tests of r²SCAN on nine mostly stiff crystals without moments, the gap's dE/d ln V was on average 1.0 eV from the measured one and its dE/dP 7 meV per GPa, though a soft crystal's error per GPa can be many times that, and those tests say nothing of a magnet's slopes."}, "notes": ["The remaining notes are on the crystal's structure and ground state.", "In our tests on oxides of divalent Mn or Ni, the gap in r²SCAN with a U was mostly too narrow, by up to 1.8 eV.", "r²SCAN+U can choose the wrong magnetic order, or give one to a crystal that really has none."], "caution": "Some of these results are doubtful; see the notes after them.", "values": {"gap_slope_with_pressure_meV_per_GPa": null, "gap_slope_with_log_volume_eV": null, "least_direct_gap_slope_with_log_volume_eV": null, "log_moment_slope_with_log_volume": null, "hydrostatic_bulk_modulus_GPa": null}, "structure": {"cell": {"a": 8.234, "b": 9.211, "c": 9.664, "beta": 123.28}, "sites": [["K", "4e", 0.2659, 0.2033, 0.4033], ["Mn", "2a", 0, 0, 0], ["V", "4e", 0.214, 0.7165, 0.8772], ["V", "4e", 0.4635, 0.5569, 0.2588], ["O", "4e", 0.0618, 0.622, 0.7088], ["O", "4e", 0.0792, 0.6783, 0.4132], ["O", "4e", 0.2964, 0.0757, 0.1361], ["O", "4e", 0.3621, 0.5929, 0.0419], ["O", "4e", 0.3702, 0.6793, 0.3429], ["O", "4e", 0.4077, 0.1095, 0.7705]], "relaxed_in": "r²SCAN+U (U = 1.7 eV on Mn and 1 eV on V)", "starting_structure": "a measured one from the Crystallography Open Database"}, "ground_state": {"method": "r²SCAN+U", "program": "dft", "energy_above_hull_meV_per_atom": 0, "band_gap_eV": 1.65, "magnetic_order": "ferromagnetic", "kind_of_order_is_decided_in_this_method": false}, "notes_on_the_results": {"notes": ["Under pressure the structure rearranges, with atoms moving by up to 0.13 Å, so the numbers that follow may be far off, and don't count as results. With 2% less and more volume (steps of 0.02 in ln V), and the shape and atoms relaxed, in the same magnetic order, the pressure changes by +0.54 and −0.56 GPa, which is a bulk modulus of 27.4 GPa. Each 1% of volume changes a by 0.51%, b by 0.54% and c by 0.23%, and the angles too. The r²SCAN+U gap changes by −28 meV when squeezed and by +65 meV when stretched. Those make no single slope. The squeezed side alone gives a dE/d ln V of 1.38 eV and the stretched side 3.27, and neither counts as a result. The least direct gap changes by −22 meV when squeezed and by +66 meV when stretched. Those make no single slope. The squeezed side alone gives a dE/d ln V of 1.12 eV and the stretched side 3.28, and neither counts as a result. The integral of the spin density's size, which is 0.27 μB per atom, changes by +0.19% when squeezed and by −0.22% when stretched, so d ln m/d ln V is −0.10. The net moment doesn't change.", "The remaining notes are on the crystal's structure and ground state.", "The magnetic order is undecided, since the lowest states are too close to rank with confidence.", "The gap depends on the order: in r²SCAN+U and on the same k-points, another state, with opposed spins and no net moment, has a gap that is 0.07 eV wider."]}, "run_times": {"this_property": ["r²SCAN+U relaxation in a fixed cell, 9 runs (38 atoms, 60 k-points, spin-polarised): from 52 s (2 steps) to 2.8 min (8 steps) on 16 vCPUs (AMD EPYC), summing to 18 min.", "r²SCAN+U single point with band energies, 3 runs (38 atoms, 60 k-points, bands at 48 k-points, spin-polarised): 65 to 79 s each on 16 vCPUs (AMD EPYC), summing to 3.7 min.", "Together these used 5.8 vCPU-hours."]}}